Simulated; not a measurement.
{"series": "The ions of RuH₄₋ₙFₙ, in the gas", "what_changes": "the number of H ligands that F replaces, n", "about": "These values are gathered from the members' own records, and the series may have further members that aren't given here. A pair of members is compared in the methods that have both. The methods disagree on it if two put it in opposite orders, each by more than any stated margin, and it's otherwise too close to tell if one is within that margin. Signs are counted likewise. A percentage is null where the mean size is within the margin. Agreement between methods doesn't show that they're right.", "quantities": [{"quantity": "the vertical ionisation energy, in eV", "methods_and_checks": ["Single points in PySCF, in a triple-zeta basis with diffuse functions (quadruple zeta for CCSD(T)), on ωB97X-D3(BJ) structures, with a shared spin–orbit shift and, unless the value is vertical, zero-point energy. A member may never have been made. The check that follows covers only the members that are marked as within it. On 24 measured vertical ionisation energies of transition metals' compounds (d⁰ and d¹⁰ halides and oxides, metallocenes and two carbonyls), ωB97M-V is off by a mean of 0.22 eV (2.3%), which passes the limit of 5% that was set beforehand, as do its trends."], "members": [{"member": "RuH4", "ωB97M-V": 8.74, "PBE0-D3(BJ)": 8.69, "r²SCAN-D4": 8.71, "B2GP-PLYP-D3(BJ)": 8.8, "CCSD(T)": 8.81}, {"member": "RuH2F2", "ωB97M-V": 10.94, "PBE0-D3(BJ)": 10.77, "r²SCAN-D4": 10.53, "B2GP-PLYP-D3(BJ)": 10.85, "CCSD(T)": 10.88}, {"member": "RuHF3", "note": "The methods disagree on the spin of RuHF3: the triplet is lower in PBE0-D3(BJ) and r²SCAN-D4, by up to 0.10 eV. The relaxed RuHF3 is taken as the singlet in every method.", "ωB97M-V": 10.9, "PBE0-D3(BJ)": 10.66, "r²SCAN-D4": 10.24, "B2GP-PLYP-D3(BJ)": 10.64, "CCSD(T)": 10.75}, {"member": "RuF4", "note": "CCSD(T) is unsure, since its triples move it by 1.17 eV for this value.", "ωB97M-V": 12.79, "PBE0-D3(BJ)": 12.56, "r²SCAN-D4": 11.94, "B2GP-PLYP-D3(BJ)": 12.2, "CCSD(T)": 12.56}], "agreement": {"margin": 0.05, "all methods": {"on_each_member's_sign": {"agree": 4, "disagree": 0}, "on_each_pair's_order": {"agree": 5, "disagree": 0, "too_close_to_tell": 1}}, "PBE0-D3(BJ) against ωB97M-V": {"on_each_member's_sign": {"agree": 4, "disagree": 0}, "on_each_pair's_order": {"agree": 5, "disagree": 0, "too_close_to_tell": 1}, "mean_difference": -0.172, "mean_absolute_difference_as_percent_of_the_mean_size": 1.6, "mean_absolute_difference_in_changes_between_members_as_percent_of_their_mean_size": 5.2}, "r²SCAN-D4 against ωB97M-V": {"on_each_member's_sign": {"agree": 4, "disagree": 0}, "on_each_pair's_order": {"agree": 5, "disagree": 0, "too_close_to_tell": 1}, "mean_difference": -0.487, "mean_absolute_difference_as_percent_of_the_mean_size": 4.5, "mean_absolute_difference_in_changes_between_members_as_percent_of_their_mean_size": 22.2}, "B2GP-PLYP-D3(BJ) against ωB97M-V": {"on_each_member's_sign": {"agree": 4, "disagree": 0}, "on_each_pair's_order": {"agree": 5, "disagree": 0, "too_close_to_tell": 1}, "mean_difference": -0.22, "mean_absolute_difference_as_percent_of_the_mean_size": 2.3, "mean_absolute_difference_in_changes_between_members_as_percent_of_their_mean_size": 17.4}, "CCSD(T) against ωB97M-V": {"on_each_member's_sign": {"agree": 4, "disagree": 0}, "on_each_pair's_order": {"agree": 5, "disagree": 0, "too_close_to_tell": 1}, "mean_difference": -0.0925, "mean_absolute_difference_as_percent_of_the_mean_size": 1.2, "mean_absolute_difference_in_changes_between_members_as_percent_of_their_mean_size": 8.1}}}, {"quantity": "the adiabatic ionisation energy, in eV", "methods_and_checks": ["Single points in PySCF, in a triple-zeta basis with diffuse functions (quadruple zeta for CCSD(T)), on ωB97X-D3(BJ) structures, with a shared spin–orbit shift and, unless the value is vertical, zero-point energy. A member may never have been made. Each ion has the lowest form that any start reached. Other isomers weren't searched for, and may lie lower. The check that follows covers only the members that are marked as within it. On 23 measured adiabatic ionisation energies of transition metals' compounds (small oxides, carbonyls, Cp compounds and three monofluorides), ωB97M-V is off by a mean of 0.22 eV (2.9%), which passes the limit of 5% that was set beforehand, as do its trends."], "members": [{"member": "RuH4", "note": "RuH4⁺ has 2 new H–H contacts at a bonding distance (0.90 Å). So this value isn't comparable with an intact ion's.", "ωB97M-V": 7.77, "PBE0-D3(BJ)": 7.88, "r²SCAN-D4": 8.16, "B2GP-PLYP-D3(BJ)": 8.02, "CCSD(T)": 8.1}, {"member": "RuH2F2", "note": "RuH2F2⁺ has 1 stretched or broken Ru–H bond (2.89 Å) and 1 new F–H contact at a bonding distance (0.94 Å). So this value isn't comparable with an intact ion's.", "ωB97M-V": 9.01, "PBE0-D3(BJ)": 9.06, "r²SCAN-D4": 9.33, "B2GP-PLYP-D3(BJ)": 9.06, "CCSD(T)": 9.05}, {"member": "RuHF3", "note": "The methods disagree on the spin of RuHF3: the triplet is lower in PBE0-D3(BJ) and r²SCAN-D4, by up to 0.10 eV. The relaxed RuHF3 is taken as the singlet in every method.", "ωB97M-V": 10.63, "PBE0-D3(BJ)": 10.39, "r²SCAN-D4": 10.06, "B2GP-PLYP-D3(BJ)": 10.41, "CCSD(T)": 10.53}, {"member": "RuF4", "note": "The methods disagree on the spin of RuF4⁺: the quartet is lower in r²SCAN-D4, by up to 0.04 eV. The relaxed RuF4⁺ is taken as the doublet in every method.", "ωB97M-V": 11.58, "PBE0-D3(BJ)": 11.61, "r²SCAN-D4": 11.4, "B2GP-PLYP-D3(BJ)": 11.53, "CCSD(T)": 11.76}], "agreement": {"margin": 0.05, "all methods": {"on_each_member's_sign": {"agree": 4, "disagree": 0}, "on_each_pair's_order": {"agree": 6, "disagree": 0}}, "PBE0-D3(BJ) against ωB97M-V": {"on_each_member's_sign": {"agree": 4, "disagree": 0}, "on_each_pair's_order": {"agree": 6, "disagree": 0}, "mean_difference": -0.0125, "mean_absolute_difference_as_percent_of_the_mean_size": 1.1, "mean_absolute_difference_in_changes_between_members_as_percent_of_their_mean_size": 8.2}, "r²SCAN-D4 against ωB97M-V": {"on_each_member's_sign": {"agree": 4, "disagree": 0}, "on_each_pair's_order": {"agree": 6, "disagree": 0}, "mean_difference": -0.01, "mean_absolute_difference_as_percent_of_the_mean_size": 3.7, "mean_absolute_difference_in_changes_between_members_as_percent_of_their_mean_size": 25.9}, "B2GP-PLYP-D3(BJ) against ωB97M-V": {"on_each_member's_sign": {"agree": 4, "disagree": 0}, "on_each_pair's_order": {"agree": 6, "disagree": 0}, "mean_difference": 0.0075, "mean_absolute_difference_as_percent_of_the_mean_size": 1.5, "mean_absolute_difference_in_changes_between_members_as_percent_of_their_mean_size": 11.6}, "CCSD(T) against ωB97M-V": {"on_each_member's_sign": {"agree": 4, "disagree": 0}, "on_each_pair's_order": {"agree": 6, "disagree": 0}, "mean_difference": 0.112, "mean_absolute_difference_as_percent_of_the_mean_size": 1.7, "mean_absolute_difference_in_changes_between_members_as_percent_of_their_mean_size": 11.0}}}, {"quantity": "the adiabatic electron affinity, in eV", "methods_and_checks": ["Single points in PySCF, in a triple-zeta basis with diffuse functions (quadruple zeta for CCSD(T)), on ωB97X-D3(BJ) structures, with a shared spin–orbit shift and, unless the value is vertical, zero-point energy. A member may never have been made. Each ion has the lowest form that any start reached. Other isomers weren't searched for, and may lie lower. The check that follows covers only the members that are marked as within it. On 36 measured adiabatic electron affinities of transition metals' compounds (mostly oxides and carbonyls, with only two halides), ωB97M-V is off by a mean of 0.20 eV (9.8%), which passes the limit of 12% that was set beforehand, as do its trends."], "members": [{"member": "RuH4", "ωB97M-V": 0.87, "PBE0-D3(BJ)": 0.81, "r²SCAN-D4": 0.88, "B2GP-PLYP-D3(BJ)": 0.66, "CCSD(T)": 0.76}, {"member": "RuH2F2", "ωB97M-V": 2.09, "PBE0-D3(BJ)": 1.86, "r²SCAN-D4": 1.71, "B2GP-PLYP-D3(BJ)": 1.94, "CCSD(T)": 1.98}, {"member": "RuHF3", "note": "The methods disagree on the spin of RuHF3: the triplet is lower in PBE0-D3(BJ) and r²SCAN-D4, by up to 0.10 eV. The relaxed RuHF3 is taken as the singlet in every method.", "ωB97M-V": 3.15, "PBE0-D3(BJ)": 3.17, "r²SCAN-D4": 3.18, "B2GP-PLYP-D3(BJ)": 3.19, "CCSD(T)": 3.28}, {"member": "RuF4", "ωB97M-V": 4.58, "PBE0-D3(BJ)": 4.25, "r²SCAN-D4": 4.03, "B2GP-PLYP-D3(BJ)": 4.43, "CCSD(T)": 4.5}], "agreement": {"margin": 0.05, "all methods": {"on_each_member's_sign": {"agree": 4, "disagree": 0}, "on_each_pair's_order": {"agree": 6, "disagree": 0}}, "PBE0-D3(BJ) against ωB97M-V": {"on_each_member's_sign": {"agree": 4, "disagree": 0}, "on_each_pair's_order": {"agree": 6, "disagree": 0}, "mean_difference": -0.15, "mean_absolute_difference_as_percent_of_the_mean_size": 6.0, "mean_absolute_difference_in_changes_between_members_as_percent_of_their_mean_size": 10.0}, "r²SCAN-D4 against ωB97M-V": {"on_each_member's_sign": {"agree": 4, "disagree": 0}, "on_each_pair's_order": {"agree": 6, "disagree": 0}, "mean_difference": -0.222, "mean_absolute_difference_as_percent_of_the_mean_size": 9.1, "mean_absolute_difference_in_changes_between_members_as_percent_of_their_mean_size": 17.5}, "B2GP-PLYP-D3(BJ) against ωB97M-V": {"on_each_member's_sign": {"agree": 4, "disagree": 0}, "on_each_pair's_order": {"agree": 6, "disagree": 0}, "mean_difference": -0.118, "mean_absolute_difference_as_percent_of_the_mean_size": 5.1, "mean_absolute_difference_in_changes_between_members_as_percent_of_their_mean_size": 6.2}, "CCSD(T) against ωB97M-V": {"on_each_member's_sign": {"agree": 4, "disagree": 0}, "on_each_pair's_order": {"agree": 6, "disagree": 0}, "mean_difference": -0.0425, "mean_absolute_difference_as_percent_of_the_mean_size": 4.0, "mean_absolute_difference_in_changes_between_members_as_percent_of_their_mean_size": 6.2}}}, {"quantity": "the peak of the total cross section for ionisation by electrons, in Å²", "methods_and_checks": ["The binary-encounter-Bethe (BEB) model, on PySCF's Hartree–Fock orbitals with its threshold moved to DFT's ionisation energy, or on G₀W₀'s levels from ωB97X-D3(BJ). Both have core potentials beyond Ne. On 1 measured peak cross section of a transition metal's compound, BEB on Hartree–Fock's levels is off by 0.30 Å² (2.0%), but that is too few to judge."], "members": [{"member": "RuH4", "BEB on Hartree–Fock's levels": 8.57, "BEB on G₀W₀'s levels": 9.02}, {"member": "RuH2F2", "BEB on Hartree–Fock's levels": 6.9, "BEB on G₀W₀'s levels": 8.51}, {"member": "RuHF3", "note": "The methods disagree on the spin of RuHF3: the triplet is lower in PBE0-D3(BJ) and r²SCAN-D4, by up to 0.10 eV. The relaxed RuHF3 is taken as the singlet in every method.", "BEB on Hartree–Fock's levels": 7.65, "BEB on G₀W₀'s levels": 9.04}, {"member": "RuF4", "BEB on Hartree–Fock's levels": 7.64, "BEB on G₀W₀'s levels": 9.33}], "agreement": {"BEB on G₀W₀'s levels against BEB on Hartree–Fock's levels": {"on_each_member's_sign": {"agree": 4, "disagree": 0}, "on_each_pair's_order": {"agree": 3, "disagree": 3}, "mean_difference": 1.28, "mean_absolute_difference_as_percent_of_the_mean_size": 16.7, "mean_absolute_difference_in_changes_between_members_as_percent_of_their_mean_size": 78.5}}}, {"quantity": "the mean static electronic polarisability, in Å³", "methods_and_checks": ["ωB97M-V without its VV10 term, in PySCF, with all electrons in x2c-TZVPPall and diffuse functions. The polarisability is the electronic part alone, from the dipole in small static fields. The check that follows covers only the members that are marked as within it. On 16 measured polarisabilities (of hydrides, halides, three metallocenes and OsO4), ωB97M-V is off by a mean of 0.31 Å³ (3.6%), which passes the limit of 6% that was set beforehand, as do its trends."], "members": [{"member": "RuH4", "ωB97M-V": 6.0}, {"member": "RuH2F2", "ωB97M-V": 5.61}, {"member": "RuHF3", "note": "The methods disagree on the spin of RuHF3: the triplet is lower in PBE0-D3(BJ) and r²SCAN-D4, by up to 0.10 eV. The relaxed RuHF3 is taken as the singlet in every method.", "ωB97M-V": 5.56}, {"member": "RuF4", "ωB97M-V": 6.09}]}]}